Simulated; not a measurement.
{"formula": "TlPtUSe3", "space_group": "Cmcm", "property": "magnetic ground state among collinear orders", "method": {"name": "r²SCAN+rVV10", "program": "dft", "known_error": "On compounds of Ce, Yb and the actinides in our tests, it told rightly whether a magnet has a net moment or is an antiferromagnet in 29 of 41, and gave moments to 30 of 43 that have no magnetic order. Its competing phases and elements may have used any of our builds. Put on one zero, their energies agreed within 0.13 meV per atom in nine of ten, but about one magnetic run in fifty ended in another state."}, "notes": ["The moments are spins alone, and a site's is that within a sphere whose radius is about 0.4 of its atom's shortest bond.", "A label such as Se1 counts that element's sites, in the structure's order.", "The values with spin–orbit coupling rest on a further run, with no atom moved and the spins started along c. All the others leave it out. A small change in an actinide's spin doesn't show that the coupling matters little.", "A partly filled 5f shell has several states in r²SCAN, and a calculation can end in one that is up to 0.1 eV per atom above the lowest, with another gap and another ranking of the magnetic orders.", "The moments on uranium are the spins alone, without the orbital moment, which opposes the spin and is usually as large or larger. The real moments on uranium, and their order, may be quite different, or they may vanish.", "r²SCAN puts the filled 5f levels of uranium too high and the empty ones too low, which can close a gap.", "r²SCAN+rVV10 can give a metal moments that are too large, or that the real one lacks, and can choose the wrong order."], "caution": "Some of these results are doubtful; see the notes after them.", "structure": {"cell": {"a": 3.916, "b": 14.641, "c": 10.512}, "sites": [["Tl", "4c", 0, 0.2405, 0.25], ["Pt", "4c", 0, 0.5362, 0.25], ["U", "4a", 0, 0, 0], ["Se", "4c", 0, 0.9296, 0.25], ["Se", "8f", 0, 0.3639, 0.5504]], "relaxed_in": "r²SCAN+rVV10", "starting_structure": "a calculated one from the Open Quantum Materials Database"}, "values": {"magnetic_order": "antiferromagnetic", "kind_of_order_is_decided_in_this_method": false, "net_moment_μB_per_formula_unit": 0.0, "site_moments_μB": {"Pt": [0.06, -0.06], "U": [1.83, -1.83], "Se1": [0.04, -0.04], "Se2": [0.07, -0.07]}, "with_spin_orbit": {"sizes_of_spin_moments_μB": {"U": 1.64}}, "without_it_on_the_same_k_points": {"sizes_of_spin_moments_μB": {"U": 1.84}}, "list_of_orders": [{"order": "the ground state's order (spins opposed in none of the U–U pairs at 3.92 Å, none at 5.26 Å and all at 7.58 Å)", "energy_meV_per_magnetic_atom": -3.6}, {"order": "spins opposed in none of the U–U pairs at 3.92 Å, half at 5.26 Å and all at 7.58 Å", "energy_meV_per_magnetic_atom": -0.2}, {"order": "parallel spins", "energy_meV_per_magnetic_atom": 0}, {"order": "spins opposed in none of the U–U pairs at 3.92 Å, half at 5.26 Å and none at 7.58 Å", "energy_meV_per_magnetic_atom": 0.8}, {"order": "spins opposed in all of the U–U pairs at 3.92 Å, none at 5.26 Å and half at 7.58 Å", "energy_meV_per_magnetic_atom": 51}]}, "ground_state": {"method": "r²SCAN+rVV10", "program": "dft", "energy_above_hull_meV_per_atom": 48}, "notes_on_the_results": {"notes": ["By their coarse meshes of k-points, the list's energies can be several meV off.", "The magnetic order is undecided, since the lowest states are too close to rank with confidence. One of them has a net moment of 1.7 μB per formula unit, and the values are for another. Spins are parallel out to 6.55 Å, and opposed in all of the U–U pairs at 7.58 Å and in none at 7.83 Å. The spins form alternating (010) layers, 7.3 Å apart.", "This is the lowest state found from 11 collinear starts. The list's distances and energies, per U, are from rougher runs with fewer k-points, on the structure relaxed from parallel spins. With the two compared states relaxed and with the full k-points, this state lies 3.6 meV per U below parallel spins. The list leaves out further states, from +9.2 up."]}}